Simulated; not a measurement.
{"formula": "(O2)Pd2(HF)2(HF2)F8", "space_group": "P-1", "property": "magnetic ordering temperature, exchange couplings and magnons", "method": {"name": "r²SCAN linear response, with a classical Monte Carlo", "program": "The DFT code and UppASD 6.0.2", "known_error": "Our tests had too few crystals with such spins to give its error."}, "notes": ["These values belong to the calculated collinear order, which may well not be the real one, and another order would have others.", "The spins are turned slightly, with all the electrons free to relax, and the energy is mapped on E = −Σ J e·e over pairs of unit vectors, so a positive J favours parallel spins.", "The response is on a k-mesh of 96 points, with 392 empty bands and a smearing of 0.05 eV.", "The Curie–Weiss temperature is much rougher than an ordering temperature, and can have the wrong sign where couplings compete.", "With the same couplings, quantum spins S would have mean-field and Curie–Weiss temperatures (S + 1)/S times as large as these classical ones.", "An element's sites are numbered as they come in the structure.", "The remaining notes are on the crystal's structure and ground state.", "Where the moments lie on non-metals, the gap in r²SCAN+rVV10 can be far narrower than a hybrid functional's.", "r²SCAN+rVV10 can choose the wrong magnetic order, or give one to a crystal that really has none."], "caution": "Some of these results are doubtful; see the notes after them.", "structure": {"cell": {"a": 5.493, "b": 9.419, "c": 9.951, "alpha": 113.25, "beta": 103.26, "gamma": 102.01}, "sites": [["Pd", "2i", 0.0509, 0.245, 0.2936], ["Pd", "2i", 0.3418, 0.7761, 0.1917], ["O", "2i", 0.1665, 0.3628, 0.7226], ["O", "2i", 0.2988, 0.4672, 0.714], ["H", "2i", 0.123, 0.2879, 0.0552], ["H", "2i", 0.2975, 0.0621, 0.3783], ["H", "2i", 0.3384, 0.0264, 0.8706], ["F", "2i", 0.0262, 0.3101, 0.9475], ["F", "2i", 0.1281, 0.9922, 0.861], ["F", "2i", 0.1232, 0.7883, 0.5764], ["F", "2i", 0.2168, 0.4651, 0.4353], ["F", "2i", 0.2475, 0.9304, 0.358], ["F", "2i", 0.2279, 0.7087, 0.809], ["F", "2i", 0.2364, 0.2726, 0.1504], ["F", "2i", 0.2482, 0.6189, 0.2585], ["F", "2i", 0.3085, 0.1465, 0.6706], ["F", "2i", 0.346, 0.1946, 0.3979], ["F", "2i", 0.4381, 0.9426, 0.1232], ["F", "2i", 0.4345, 0.6297, 0.0393]], "relaxed_in": "r²SCAN+rVV10", "starting_structure": "a calculated one from the Open Quantum Materials Database"}, "values": {"curie_temperature_K": null}, "ground_state": {"method": "r²SCAN+rVV10", "program": "dft", "energy_above_hull_meV_per_atom": 0, "magnetic_order": "ferromagnetic", "kind_of_order_is_decided_in_this_method": false}, "notes_on_the_results": {"notes": ["None of the figures below is given as a value, since its spins lie on molecules or small clusters, whose atoms turn together, and the model takes each atom for a spin of its own.", "In this calculation it is an insulator. Its spins are O1 0.51 and O2 0.49 μB, with what they induce around them.", "The chief couplings in meV, each with the first atom's number of such neighbours: O1–O2 +211.5 (1 at 1.14 Å), −0.02 (1 at 5.48 Å), +0.19 (1 at 6.12 Å); O2–O2 −0.04 (1 at 5.34 Å); O1–O1 +0.03 (2 at 5.49 Å).", "All of one atom's couplings add up to: O1 +212, O2 +212 meV. The model fades them out between 7 and 14 Å, and each sum is of the faded ones, though the chief couplings are given whole.", "This order isn't quite stable in the model, but cooling it in UppASD finds nothing that is lower by a thousandth of its energy.", "In a classical Monte Carlo (UppASD) it is disordered even at a twenty-fifth of the 819 K of mean field, so no ordering temperature or magnons are given. Its couplings of over a twentieth of the strongest join the spins only into small groups. The Curie–Weiss temperature is +819 K for these classical spins.", "The remaining notes are on the crystal's structure and ground state.", "The magnetic order is undecided, since the lowest states are too close to rank with confidence."]}, "run_times": {"this_property": ["r²SCAN single point (38 atoms, 45 k-points, spin-polarised, light settings): 20 s on 16 vCPUs (Intel Xeon).", "r²SCAN single point with exchange couplings (38 atoms, 96 k-points, spin-polarised): 62 min on 16 vCPUs (Intel Xeon).", "UppASD, classical Heisenberg Monte Carlo temperature scan with the model's ground state and spin waves (4 spins and 214 couplings per cell, supercells of some thousands of spins): 8 s on 16 vCPUs (AMD EPYC).", "Together these used 17 vCPU-hours."]}}